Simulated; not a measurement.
{"formula": "Hg2IBr", "space_group": "I4mm", "property": "refractive index and optical absorption", "method": {"name": "r²SCAN+rVV10 by independent particles, moved to HSE06's gap, without excitons, local fields, phonons or spin–orbit coupling", "program": "dft", "known_error": "In our tests on three crystals of molecules or rare-gas atoms the refractive index was 6 to 9% too high, partly because their relaxed cells are denser than the measured ones."}, "notes": ["The onsets rest on HSE06's gap, which is too narrow in such crystals, and leave out excitons, which lower a real edge and so take back much of that error, or reverse it. In our two tests, that gap lay 0.3 and 0.4 eV above the measured edge of absorption.", "Coordinates of k are in the reciprocal axes of the conventional cell.", "The remaining notes are on the crystal's structure and ground state.", "With spin–orbit coupling a gap in r²SCAN+rVV10 is usually too narrow, so it needn't be nearer the real one than the gap without."], "caution": "Some of these results are doubtful; see the notes after them.", "values": {"refractive_index_at_long_wavelengths": 2.57, "electronic_permittivity": 6.6, "refractive_index_at_589_nm": 2.85, "refractive_index_at_589_nm_by_polarisation": {"across c": 2.42, "along c": 3.56}, "birefringence_at_long_wavelengths": 0.804, "birefringence_at_589_nm": 1.144, "abbe_number": null, "onset_of_direct_absorption_at_1_per_μm_eV": 3.04, "onset_above_band_gap_eV": 0.67, "onset_of_direct_absorption_at_10_per_μm_eV": 3.04, "direct_absorption_at_589_nm_per_μm": 0, "efficiency_of_an_ideal_solar_cell_0.5_μm_thick_by_direct_absorption_percent": 3.1}, "structure": {"cell": {"a": 4.766, "c": 11.489}, "sites": [["Hg", "2a", 0, 0, 0], ["Hg", "2a", 0, 0, 0.2259], ["I", "2a", 0, 0, 0.4644], ["Br", "2a", 0, 0, 0.7732]], "relaxed_in": "r²SCAN+rVV10", "starting_structure": "a calculated one from the Open Quantum Materials Database"}, "ground_state": {"method": "r²SCAN+rVV10", "program": "dft", "energy_above_hull_meV_per_atom": 4, "magnetic_order": "none"}, "notes_on_the_results": {"notes": ["Every transition is moved up by 0.49 eV, which makes the least direct gap 3.04 eV, as in HSE06. The band gap in HSE06 is 2.37 eV, and without phonons nothing is absorbed between the two.", "The transition across r²SCAN+rVV10's least direct gap, at a point near k = (0.08, 0.07, 0.63), is allowed: its Kane energy 2|p|²/m is 5.41 eV, as a mean over polarisations (0.45 across c and 15 along c).", "Up to 10 eV, the mean ε₂, smoothed by 0.1 eV, has peaks of 12 at 3.4 eV and 12 at 3.9 eV.", "The mean index rises by 0.3017 from 656 to 486 nm, for an Abbe number of 6.1, which doesn't count, since with phonons the crystal would absorb some of that light across its indirect gap.", "Sunlight (AM1.5G) offers 7.9 mA/cm² above the band gap of 2.37 eV, of which a film 500 nm thick on a mirror, with no reflection at its front, absorbs 1.6 by direct transitions. With only the radiative loss of a perfect absorber with that gap, a film's efficiency would be 3.1%. With so indirect a gap a real film also absorbs with a phonon's help, as silicon does, and could be far more efficient.", "Spin–orbit coupling, which is left out, narrows the least direct gap by 0.08 eV, and may move the onsets by as much.", "The remaining notes are on the crystal's structure and ground state.", "In our tests on crystals of molecules, so narrow a gap in r²SCAN+rVV10 was typically 25 to 40% narrower than HSE06's, which may itself be too narrow."]}, "run_times": {"this_property": ["HSE06 single point with band energies (4 atoms, 75 k-points, bands at 5 k-points): 21 s on 16 vCPUs (Intel Xeon).", "r²SCAN+rVV10 single point with independent-particle optics (4 atoms, 147 k-points, 56 bands, k·p interpolation between the k-points): 33 s on 4 vCPUs (Intel Xeon).", "r²SCAN+rVV10 single point with independent-particle optics (4 atoms, 147 k-points, 1 k-point for the optics, 10 empty bands): 23 s on 4 vCPUs (Intel Xeon).", "Together these used 9.3 vCPU-minutes."]}}